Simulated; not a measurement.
{"formula": "LaPdGeP", "space_group": "P4/nmm", "property": "electric field gradients and quadrupole couplings", "method": {"name": "r²SCAN", "program": "dft", "known_error": "In our tests on 74 crystals, 83 quadrupole couplings of various elements lay typically 10% from the measured ones, and within 25% four times in five, though small ones can be far off."}, "notes": ["The gradients are for atoms at rest. Vzz is the tensor's principal value of largest size. A coupling is the size of eQVzz/h, for the isotope's tabulated quadrupole moment Q (Stone, IAEA, INDC(NDS)-0833, 2021)."], "caution": "Some of these results are doubtful; see the notes after them.", "values": {"sites": {"La": {"Vzz_1e21_V_per_m2": 5.01, "asymmetry": 0.0, "Vzz_axis": "along c (towards a neighbouring P)", "isotope": "139La", "quadrupole_coupling_size_MHz": 25.0, "highest_NQR_line_MHz": 5.35}, "Pd": {"Vzz_1e21_V_per_m2": null}, "Ge": {"Vzz_1e21_V_per_m2": 1.13, "asymmetry": 0.0, "isotope": "73Ge", "quadrupole_coupling_size_MHz": 5.33, "highest_NQR_line_MHz": 0.889}, "P": {"Vzz_1e21_V_per_m2": 3.69, "asymmetry": 0.0}}}, "structure": {"origin_choice": 2, "cell": {"a": 4.221, "c": 9.65}, "sites": [["La", "2c", 0.25, 0.25, 0.3139], ["Pd", "2a", 0.75, 0.25, 0], ["Ge", "2c", 0.25, 0.25, 0.8628], ["P", "2c", 0.25, 0.25, 0.6241]], "relaxed_in": "r²SCAN", "starting_structure": "a calculated one from the Alexandria database"}, "ground_state": {"method": "r²SCAN", "program": "dft", "energy_above_hull_meV_per_atom": 47, "magnetic_order": "none"}, "notes_on_the_results": {"notes": ["In 10²¹ V/m², Vzz comes out as −0.5 (asymmetry 0.00) at Pd. That isn't given as a value, since it's what is left of large parts that cancel, on which our codes have disagreed.", "At Ge and P, a coarser mesh of k-points may change the gradient by up to a quarter, or by 0.04 × 10²¹ V/m² where it is small."]}, "run_times": {"this_property": ["r²SCAN single point with electric field gradients (8 atoms, 2,352 k-points): 14 s on 16 vCPUs (AMD EPYC).", "r²SCAN single point with electric field gradients (8 atoms, 1,152 k-points): 31 s on 4 vCPUs (AMD EPYC).", "Together these used 5.8 vCPU-minutes."]}}